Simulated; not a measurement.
{"formula": "W2MoS6", "space_group": "P3m1", "property": "band gap", "method": {"name": "HSE06, without phonons or spin–orbit coupling, but for the values that name the coupling", "program": "dft", "known_error": "In our tests on 150 semiconductors to which it gave 1 to 4 eV, HSE06 missed the measured gap by 0.3 eV on average, and was up to about 1 eV too narrow in ionic ones."}, "notes": ["The change that spin–orbit coupling makes to the gap is from HSE06 made self-consistent with it."], "values": {"band_gap_eV": 1.38, "gap_type": "indirect", "valence_top_at": "A", "conduction_bottom_at": "K", "least_direct_gap_eV": 1.88, "least_direct_gap_at": "H", "band_gap_with_spin_orbit_eV": 1.35, "least_direct_gap_with_spin_orbit_eV": 1.65}, "structure": {"cell": {"a": 3.17, "c": 19.295}, "sites": [["W", "1a", 0, 0, 0], ["W", "1b", "1/3", "2/3", 0.3237], ["Mo", "1a", 0, 0, 0.6467], ["S", "1a", 0, 0, 0.2427], ["S", "1a", 0, 0, 0.4047], ["S", "1b", "1/3", "2/3", 0.081], ["S", "1b", "1/3", "2/3", 0.566], ["S", "1b", "1/3", "2/3", 0.7274], ["S", "1b", "1/3", "2/3", 0.919]], "relaxed_in": "r²SCAN+rVV10", "starting_structure": "a calculated one from the Alexandria database"}, "ground_state": {"method": "r²SCAN+rVV10", "program": "dft", "energy_above_hull_meV_per_atom": 8, "band_gap_eV": 1.01, "band_gap_with_spin_orbit_eV": 0.99, "magnetic_order": "none"}, "run_times": {"this_property": ["HSE06 single point with band energies, 2 runs (9 atoms): 17 s (27 k-points, bands at 2 k-points) and 40 s (144 k-points, bands at 3 k-points) on 16 vCPUs (AMD EPYC).", "HSE06+SOC single point with band energies (9 atoms, 27 k-points, bands at 2 k-points): 99 s on 16 vCPUs (AMD EPYC).", "Together these used 42 vCPU-minutes."]}}